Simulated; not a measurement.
{"formula": "Ca2Ga2Se2S3", "space_group": "P-3m1", "property": "band gap", "method": {"name": "HSE06, without phonons or spin–orbit coupling, but for the values that name the coupling", "program": "dft", "known_error": "In our tests on 150 semiconductors to which it gave 1 to 4 eV, HSE06 missed the measured gap by 0.3 eV on average, and was up to about 1 eV too narrow in ionic ones."}, "values": {"band_gap_eV": 1.87, "gap_type": "direct", "valence_top_at": "Γ", "conduction_bottom_at": "Γ", "least_direct_gap_eV": 1.87, "band_gap_with_spin_orbit_eV": 1.84}, "structure": {"cell": {"a": 3.933, "c": 16.138}, "sites": [["Ca", "2d", "1/3", "2/3", 0.1033], ["Ga", "2d", "1/3", "2/3", 0.6662], ["Se", "2d", "1/3", "2/3", 0.3991], ["S", "1a", 0, 0, 0], ["S", "2d", "1/3", "2/3", 0.8012]], "relaxed_in": "r²SCAN+rVV10", "starting_structure": "a calculated one, made by putting other elements into a structure from the Materials Project or the Crystallography Open Database and relaxing it with the learned potential PET-OMat"}, "ground_state": {"method": "r²SCAN+rVV10", "program": "dft", "energy_above_hull_meV_per_atom": 35, "band_gap_eV": 1.31, "magnetic_order": "none"}, "notes_on_the_results": {"notes": ["The gap with spin–orbit coupling is HSE06's, less the 0.03 eV that the coupling takes from the gap in r²SCAN on this structure."]}, "run_times": {"this_property": ["HSE06 single point (9 atoms, 98 k-points): 10 s on 16 vCPUs (AMD EPYC).", "r²SCAN single point, 2 runs (9 atoms): 5 s (225 k-points) and 7 s (72 k-points) on 4 vCPUs.", "r²SCAN single point with band energies, 2 runs (9 atoms, 72 k-points): 4 s (bands at 3 k-points) and 9 s (bands at 55 k-points) on 4 vCPUs (AMD EPYC 9R45).", "r²SCAN+SOC single point with band energies (9 atoms, 72 k-points, with a search for the band edges over many further k-points): 8 s on 16 vCPUs (AMD EPYC).", "Together these used 6.5 vCPU-minutes.", "Of these, the runs added for a study of the band edges with spin–orbit coupling (methods run: r²SCAN, r²SCAN+SOC) used 3.8 vCPU-minutes.", "A calculation may also rest on runs that weren't added for it."]}}